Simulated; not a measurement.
{"formula": "CrVO3", "space_group": "R-3", "property": "magnetic ground state among collinear orders", "method": {"name": "r²SCAN+U (U = 1 eV on Cr and 1 eV on V)", "program": "dft", "known_error": "On oxides and halides with a U in our tests, it told rightly whether a magnet has a net moment or is an antiferromagnet in 158 of 184, missed measured ordered moments by 0.3 μB on average, and gave an order to 10 of 11 that really have none. Its competing phases and elements may have used one too. Put on one zero, their energies agreed within 0.13 meV per atom in nine of ten, but about one magnetic run in fifty ended in another state."}, "notes": ["The moments are spins alone, and a site's is that within a sphere whose radius is about 0.4 of its atom's shortest bond.", "In our tests on oxides, the gap in r²SCAN with a U missed measured ones by 0.5 eV on average, and was about as often too wide as too narrow."], "caution": "Some of these results are doubtful; see the notes after them.", "structure": {"cell": {"a": 4.991, "c": 13.812}, "sites": [["Cr", "6c", 0, 0, 0.1531], ["V", "6c", 0, 0, 0.3504], ["O", "18f", 0.001, 0.3064, 0.7511]], "relaxed_in": "r²SCAN+U (U = 1 eV on Cr and 1 eV on V)", "starting_structure": "a calculated one from the Open Quantum Materials Database"}, "values": {"magnetic_order": "antiferromagnetic", "kind_of_order_is_decided_in_this_method": true, "net_moment_μB_per_formula_unit": 0.0, "site_moments_μB": {"Cr": [2.41, -2.41], "V": [1.52, -1.52]}, "list_of_orders": [{"order": "the ground state's order (spins opposed in all of the Cr–V pairs at 2.73 Å, all of the Cr–Cr pairs at 2.93 Å, all of the Cr–V pairs at 3.66 Å and none at 3.72 Å)", "energy_meV_per_magnetic_atom": -18.3}, {"order": "spins opposed in none of the Cr–V pairs at 2.73 Å, all of the Cr–Cr pairs at 2.93 Å, all of the Cr–V pairs at 3.66 Å and all at 3.72 Å", "energy_meV_per_magnetic_atom": -9.8}, {"order": "spins opposed in none of the Cr–V pairs at 2.73 Å, 2/3 of the Cr–Cr pairs at 2.93 Å, 1/3 of the Cr–V pairs at 3.66 Å and 2/3 at 3.72 Å", "energy_meV_per_magnetic_atom": -4.7}, {"order": "parallel spins", "energy_meV_per_magnetic_atom": 0}, {"order": "Cr opposed to V (spins opposed in all of the Cr–V pairs at 2.73 Å, none of the Cr–Cr pairs at 2.93 Å, all of the Cr–V pairs at 3.66 Å and all at 3.72 Å)", "energy_meV_per_magnetic_atom": 23}]}, "ground_state": {"method": "r²SCAN+U", "program": "dft", "energy_above_hull_meV_per_atom": 1}, "notes_on_the_results": {"notes": ["By their coarse meshes of k-points, the list's energies can be several meV off.", "Spins are opposed in all of the Cr–V pairs at 2.73 Å and in all of the Cr–Cr pairs at 2.91 Å.", "This is the lowest state found from 19 collinear starts. The list's distances and energies, per Cr or V atom, are from rougher runs with fewer k-points, on the structure relaxed from parallel spins. With the two compared states relaxed and with the full k-points, this state lies 22 meV per Cr or V atom below parallel spins. The list leaves out further states, from −4.6 up.", "The electrons with a U may settle in several states, and this is the lowest that a search found in this cell."]}}